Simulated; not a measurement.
{"formula": "SmPtP", "space_group": "P-6m2", "property": "electric field gradients and quadrupole couplings", "method": {"name": "r²SCAN", "program": "our DFT code", "known_error": "In our tests on 74 crystals, 83 quadrupole couplings of various elements lay typically 10% from the measured ones, and within 25% four times in five, though small ones can be far off."}, "notes": ["The gradients are for atoms at rest. Vzz is the tensor's principal value of largest size.", "Spin–orbit coupling is left out, which can move the gradients at and beside Pt. In our tests it moved some heavy elements' by next to nothing, and Bi's in Bi₂Se₃ by over half.", "In our tests on five metals of lanthanides with 4f in the core, each relaxed in both codes, our DFT code's and VASP's gradients at atoms other than the lanthanide and Pt differed by up to a quarter, and small ones and their asymmetries by more.", "The remaining notes are on the crystal's structure and ground state.", "Sm is calculated as trivalent, with its 4f electrons held in the core, so their moment and levels are left out. Its PAW file is pslibrary's, regenerated with an added f projector that was set by agreement with VASP.", "The ground state's values with spin–orbit coupling are our DFT code's without it, plus the changes that VASP finds in r²SCAN, since our DFT code can't add it with our PAW files that hold 4f electrons in the core."], "structure": {"cell": {"a": 4.141, "c": 3.998}, "sites": [["Sm", "1a", 0, 0, 0], ["Pt", "1d", "1/3", "2/3", 0.5], ["P", "1f", "2/3", "1/3", 0.5]], "relaxed_in": "r²SCAN", "starting_structure": "a calculated one from the Materials Project"}, "values": {"sites": {"Sm": {"Vzz_1e21_V_per_m2": null}, "Pt": {"Vzz_1e21_V_per_m2": null}, "P": {"Vzz_1e21_V_per_m2": -4.53, "asymmetry": 0.0, "Vzz_axis": "along c"}}}, "ground_state": {"method": "r²SCAN", "program": "our DFT code", "energy_above_hull_meV_per_atom": 0, "magnetic_order_without_4f_moments": "none"}, "notes_on_the_results": {"notes": ["In 10²¹ V/m², Vzz comes out as −0.49 (asymmetry 0.00) at Sm. That isn't given as a value, since the 4f electrons are frozen as a round shell, which leaves out their own gradient.", "In 10²¹ V/m², Vzz comes out as +34.2 (asymmetry 0.00) at Pt. That isn't given as a value, since it's what is left of large parts that cancel, on which our codes have disagreed.", "By Löwdin's projections, P's p orbital along the axis of Vzz holds 1.41 electrons, and the two across it 1.24 each on average. These counts move charge from anions to cations, so they compare only between sites with like neighbours, and to about 0.03 electron. In our tests an imbalance of under 0.2 electron followed the gradient poorly."]}, "run_times": {"this_property": ["Our DFT code, r²SCAN single point with electric field gradients (3 atoms, 20,412 k-points): 10 s on 16 vCPUs (AMD EPYC).", "Our DFT code, r²SCAN single point with electric field gradients (3 atoms, 8,400 k-points): 26 s on 4 vCPUs (AMD EPYC).", "Our DFT code, r²SCAN single point (3 atoms, 4,352 k-points): 20 s on 4 vCPUs (AMD EPYC).", "Together these used 5.7 vCPU-minutes."]}}